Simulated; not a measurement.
{"formula": "(C12H14N2)Cl2", "space_group": "P-1", "property": "Bader charges", "method": {"name": "r²SCAN+rVV10, with Bader's analysis of the density", "program": "our DFT code", "known_error": "In our tests on over 100 crystals, our DFT code's and VASP's mean charges of an element differed by 0.01 e in the median, and by about 0.3 e at most, in perchlorates, where our DFT code's match a calculation with all the electrons."}, "notes": ["Sites are numbered by element in the order of the structure's list, and are given only where an element's atoms differ by 0.05 e or more.", "A Bader charge is not an oxidation state: in a salt it's usually smaller, and in an alloy it also counts how the atoms share the space.", "Our own script averages the atoms' charges, and gives any maximum of the density on a bond between two like atoms of a non-metal or metalloid to those atoms.", "The remaining notes are on the crystal's structure and ground state.", "In a crystal of molecules, the gap in r²SCAN+rVV10 was typically 35 to 45% narrower than by G₀W₀ in our tests."], "values": {"mean_charges_e": {"C": 0.17, "H": 0.16, "N": -1.37, "Cl": -0.77}, "charges_of_unlike_sites_e": {"C1": 0.54, "C2": 0.02, "C3": 0.01, "C4": 0.03, "C5": -0.04, "C6": 0.47, "H1": 0.08, "H2": 0.12, "H3": 0.13, "H4": 0.52, "H5": 0.04, "H6": 0.08, "H7": 0.15}, "mean_basin_volumes_Å3": {"C": 9.8, "H": 5.4, "N": 13.3, "Cl": 34.8}}, "structure": {"cell": {"a": 5.078, "b": 7.188, "c": 8.353, "alpha": 94.29, "beta": 102.86, "gamma": 98.97}, "sites": [["C", "2i", 0.0192, 0.4273, 0.0565], ["C", "2i", 0.0488, 0.7255, 0.7037], ["C", "2i", 0.0963, 0.5858, 0.8082], ["C", "2i", 0.1174, 0.1468, 0.2603], ["C", "2i", 0.1711, 0.7403, 0.5584], ["C", "2i", 0.2266, 0.1635, 0.1247], ["H", "2i", 0.0099, 0.7411, 0.4471], ["H", "2i", 0.1616, 0.035, 0.3364], ["H", "2i", 0.2243, 0.4858, 0.781], ["H", "2i", 0.2669, 0.2958, 0.925], ["H", "2i", 0.2836, 0.6263, 0.5403], ["H", "2i", 0.311, 0.8763, 0.5751], ["H", "2i", 0.3557, 0.0685, 0.0899], ["N", "2i", 0.1765, 0.3, 0.0272], ["Cl", "2i", 0.4705, 0.2214, 0.7612]], "relaxed_in": "r²SCAN+rVV10", "starting_structure": "a measured one from the Crystallography Open Database"}, "ground_state": {"method": "r²SCAN+rVV10", "program": "our DFT code", "energy_above_hull_meV_per_atom": 174, "magnetic_order": "none"}, "notes_on_the_results": {"notes": ["The remaining notes are on the crystal's structure and ground state.", "Its volume ends 6% smaller than in the measured structure from which it began. The calculation leaves out thermal and zero-point expansion.", "Another structure of this formula, a measured one (COD 1556810) in space group P-1 too, made of separate Cl and C₁₂H₁₄N₂ groups whose atoms are bonded differently, lies 23 meV per atom below the crystal."]}, "run_times": {"this_property": ["Our DFT code, r²SCAN+rVV10 single point with Bader charges (30 atoms, 162 k-points): 16 s on 16 vCPUs (AMD EPYC)."]}}